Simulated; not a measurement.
{"formula": "K2NpTa3O12", "space_group": "R-3m", "property": "band gap", "method": {"name": "HSE06, without phonons or spin–orbit coupling, but for the values that name the coupling", "program": "dft", "known_error": "In our three tests on gaps that end in an empty f level, HSE06 without spin–orbit coupling lay 0 to 1.1 eV above the measured optical gap."}, "notes": ["HSE06's band edges were sought on its k-mesh, at points where the ground state's bands lie at or near their edges, and where its own levels pointed to a narrower gap. So a place that symmetry doesn't fix is usually taken from those bands, and is only rough.", "The change that spin–orbit coupling makes to the gap is from HSE06 made self-consistent with it.", "Coordinates of k are in the reciprocal axes of the conventional cell."], "values": {"band_gap_eV": 2.54, "gap_type": "direct", "valence_top_at": "near k = (0.11, 0.03, 1.5)", "conduction_bottom_at": "near k = (0.11, 0.03, 1.5)", "least_direct_gap_eV": 2.54, "band_gap_with_spin_orbit_eV": 2.25, "gap_type_with_spin_orbit": "indirect, but nearly direct", "least_direct_gap_with_spin_orbit_eV": 2.26}, "structure": {"cell": {"a": 7.374, "c": 18.789}, "sites": [["K", "6c", 0, 0, 0.4035], ["Np", "3a", 0, 0, 0], ["Ta", "9d", 0.5, 0, 0.5], ["O", "18h", 0.1265, 0.8735, 0.1852], ["O", "18h", 0.1273, 0.8727, 0.9375]], "relaxed_in": "r²SCAN", "starting_structure": "a calculated one from the Alexandria database"}, "ground_state": {"method": "r²SCAN", "program": "dft", "energy_above_hull_meV_per_atom": 76, "band_gap_eV": 0.95, "band_gap_with_spin_orbit_eV": 0.79, "magnetic_order": "none"}, "notes_on_the_results": {"notes": ["The conduction bands are as low at Γ, to within 0.01 eV."]}, "run_times": {"this_property": ["HSE06 single point with band energies, 2 runs (18 atoms): 53 s (16 k-points, bands at 3 k-points) and 1.8 min (4×4×4 k-mesh, bands at 1 k-point) on 16 vCPUs (Intel Xeon).", "HSE06+SOC single point with band energies (18 atoms, 16 k-points, bands at 3 k-points): 3.2 min on 16 vCPUs (Intel Xeon).", "Together these used 94 vCPU-minutes."]}}